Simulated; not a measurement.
{"formula": "CsLiCl2", "space_group": "C2/c", "property": "refractive index and optical absorption", "method": {"name": "r²SCAN+rVV10 by independent particles, moved to HSE06's gap, without excitons, local fields, phonons or spin–orbit coupling", "program": "dft", "known_error": "In our tests on 54 crystals with direct gaps over 1.2 eV, it missed the refractive index measured below the gap by 3% on average, while Abbe numbers were about a quarter too high, and absorption near the edge was often only half the measured."}, "notes": ["The onsets rest on HSE06's gap, which is too narrow in such halides, and leave out excitons, which lower a real edge and so take back part of that error. In our tests on five, that gap lay from 1.5 eV under the measured edge of absorption to 0.3 above it.", "The remaining notes are on the crystal's structure and ground state.", "The gap of a halide in r²SCAN+rVV10 is typically 25 to 35% too narrow, by our tests."], "structure": {"cell": {"a": 7.164, "b": 13.422, "c": 9.691, "beta": 97.26}, "sites": [["Cs", "8f", 0.2216, 0.0983, 0.4364], ["Li", "8f", 0.2409, 0.1974, 0.8665], ["Cl", "4e", 0, 0.3168, 0.25], ["Cl", "4e", 0, 0.8969, 0.25], ["Cl", "8f", 0.2004, 0.3677, 0.9081]], "relaxed_in": "r²SCAN+rVV10", "starting_structure": "a calculated one from the Materials Project"}, "values": {"refractive_index_at_long_wavelengths": 1.61, "electronic_permittivity": 2.6, "refractive_index_at_589_nm": 1.63, "birefringence_at_long_wavelengths": 0.006, "birefringence_at_589_nm": 0.006, "abbe_number": 51, "onset_of_direct_absorption_at_1_per_μm_eV": 6.74, "onset_above_band_gap_eV": 0.07, "onset_of_direct_absorption_at_10_per_μm_eV": 7.42, "direct_absorption_at_589_nm_per_μm": 0, "efficiency_of_an_ideal_solar_cell_0.5_μm_thick_by_direct_absorption_percent": 0.0}, "ground_state": {"method": "r²SCAN+rVV10", "program": "dft", "energy_above_hull_meV_per_atom": 2, "magnetic_order": "none"}, "notes_on_the_results": {"notes": ["Every transition is moved up by 0.73 eV, which makes the least direct gap 6.67 eV, as in HSE06. That is also its band gap.", "The transition across r²SCAN+rVV10's least direct gap, at Γ, is allowed: its Kane energy 2|p|²/m is 1.87 eV, as a mean over polarisations. Another strong transition lies only 0.06 eV higher, and isn't counted.", "Some polarisation reaches 1 per μm at 6.69 eV, and at 6.84 eV all of them do, a spread of 0.15 eV. The first polarisation lies at 31° from c and the last along b, 90° apart.", "Up to 14 eV, the mean ε₂, smoothed, has peaks of 3.6 at 9.2 eV, 2.9 at 11.9 eV and 4.1 at 13.6 eV."]}, "run_times": {"this_property": ["HSE06 single point with band energies (16 atoms, 12 k-points, bands at 5 k-points): 28 s on 16 vCPUs (AMD EPYC).", "r²SCAN+rVV10 single point with independent-particle optics (16 atoms, 45 k-points, 89 empty bands): 7.4 min on 4 vCPUs (AMD EPYC).", "r²SCAN+rVV10 single point with independent-particle optics (16 atoms, 45 k-points, 1 k-point for the optics, 51 empty bands): 16 s on 16 vCPUs (AMD EPYC).", "Together these used 41 vCPU-minutes."]}}